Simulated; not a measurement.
{"formula": "MgNpS3", "space_group": "P2_1/m", "property": "orbital make-up of the electronic states", "method": {"name": "r²SCAN, with Löwdin's projections of the states", "program": "our DFT code", "known_error": "In our tests on 61 crystals, our DFT code and VASP agreed within 0.05 eV on a centre and 1 point on a share nine times in ten, but another choice of orbitals often changes a share by 10 to 60% of itself, and typically moves a centre by 0.1 eV, or by 0.3 for an early metal's d and 0.7 for a metal's p."}, "notes": ["Our DFT code projects the states on free atoms' orbitals, made orthogonal by Löwdin's method, and our own script averages over energy, so counts and shares are approximate.", "A shell's centre is the mean energy of the middle 80% of its filled states, over all its element's atoms, and its marks are the means around their 10% and 90% points. Its count includes its share of the bonds, so a formally empty shell has one too.", "Energies are from the valence-band top, and states are counted down to −12 eV, or −17 for Np 6d and S 3p. A shell may have gaps between its marks, so its centre is a mean and needn't be a level. Weight in a distant band can pull a mark far out, and the centre too.", "In reality the 5f states of Np are much changed by spin–orbit coupling and by correlation, which are left out, so their figures are only a rough guide.", "The shares of the highest filled and the lowest empty state are means over any states that are degenerate with them. Those within 0.3 eV can differ, since a flatter band nearby can outweigh that state.", "The rest of the states lies in shells that aren't named, such as most elements' outer s, or in no orbital, as between the atoms. Most metals' empty p shells aren't projected on, so their neighbours' counts and shares take in part of that weight.", "The d shell of Np is wide enough to take in part of the neighbours' states, so its weight in the filled states can be too high.", "The remaining notes are on the crystal's structure and ground state.", "A partly filled 5f shell has several states in r²SCAN, and a calculation can end in one that is up to 0.1 eV per atom above the lowest, with another gap and another ranking of the magnetic orders.", "The ground state's moments on neptunium are the spins alone, without the orbital moments that spin–orbit coupling brings. The real moments on neptunium, and their order, may be quite different, or they may vanish.", "r²SCAN puts the filled 5f levels of neptunium too high and the empty ones too low, so the real gap may be much wider than r²SCAN's.", "r²SCAN can choose the wrong magnetic order, or give one to a crystal that really has none."], "values": {"filled_shells": {"Np 6d": {"electrons_per_atom": 2.3, "centre_eV": null, "lower_mark_eV": null, "upper_mark_eV": -1.7}, "Np 5f": {"electrons_per_atom": 3.9, "centre_eV": -1.39, "lower_mark_eV": -2.7, "upper_mark_eV": -0.8}, "S 3p": {"electrons_per_atom": 4.8, "centre_eV": -2.73, "lower_mark_eV": -4.6, "upper_mark_eV": -1.1}}, "shares_within_0.3_eV_of_the_valence_band_top_percent": {"S 3p": 79, "Np 5f": 16, "Np 6d": 1, "the rest": 4}, "shares_within_0.3_eV_of_the_conduction_band_bottom_percent": {"Np 5f": 85, "S 3p": 9, "Np 6d": 4, "the rest": 2}, "shares_of_the_highest_filled_state_percent": {"S 3p": 86, "Np 5f": 9, "Np 6d": 2, "the rest": 3}, "shares_of_the_lowest_empty_state_percent": {"Np 5f": 92, "S 3p": 3, "Np 6d": 3, "the rest": 2}}, "structure": {"cell": {"a": 7.287, "b": 3.813, "c": 7.585, "beta": 95.39}, "sites": [["Mg", "2e", 0.1334, 0.25, 0.1637], ["Np", "2e", 0.6213, 0.25, 0.2711], ["S", "2e", 0.1033, 0.25, 0.8264], ["S", "2e", 0.3085, 0.25, 0.4703], ["S", "2e", 0.618, 0.25, 0.8812]], "relaxed_in": "r²SCAN", "starting_structure": "a calculated one from the Alexandria database"}, "ground_state": {"method": "r²SCAN", "program": "our DFT code", "energy_above_hull_meV_per_atom": 63, "magnetic_order": "antiferromagnetic"}, "notes_on_the_results": {"notes": ["Part of Np 6d lies far down, among the s bands, which pull its lower mark down to −12.5 eV, and can pull its centre too, which comes out at −4.95 eV, so neither is given as a value."]}, "run_times": {"this_property": ["Our DFT code, r²SCAN single point with density of states (20 atoms, 80 k-points, 8×8×8 k-mesh for the density of states, spin-polarised): 2.8 min on 16 vCPUs (Intel Xeon)."]}}